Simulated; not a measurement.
{"formula": "CuScSnTe3", "space_group": "Cmcm", "property": "spin–orbit splittings at the band edges", "method": {"name": "r²SCAN with spin–orbit coupling", "program": "dft", "known_error": "In our tests on 11 semiconductors with no atom heavier than tellurium, r²SCAN's split-off energies were typically 5% under the measured ones (in Carrier and Wei, arXiv:cond-mat/0403409), while its gaps are usually too narrow, and its spin splittings have had only one test against measurement (Sakano et al., arXiv:1205.3005)."}, "notes": ["The bands, and so the gap, were made self-consistent with spin–orbit coupling, with no atom moved.", "The crystal has an inversion, which with time reversal keeps every level twofold, so no band's spins are split.", "Coordinates of k are in the reciprocal axes of the conventional cell.", "The remaining notes are on the crystal's structure and ground state.", "r²SCAN+rVV10 puts Cu's and Ag's filled d levels too high, so such a compound's gap is typically 0.6 to 1.1 eV too narrow, and can close.", "With spin–orbit coupling a gap in r²SCAN+rVV10 is usually too narrow, so it needn't be nearer the real one than the gap without."], "caution": "Some of these results are doubtful; see the notes after them.", "values": {"r²SCAN_gap_without_the_coupling_eV": 0.23, "r²SCAN_gap_with_the_coupling_eV": 0.08, "valence_top_at": "zone-boundary point k = (0, 1, 0)", "conduction_bottom_at": "zone-boundary point k = (0.5, 0.5, 0)", "valence_spin_splitting_meV": 0, "valence_spin_splitting_coefficient_α_eV_Å": 0, "conduction_spin_splitting_meV": 0, "conduction_spin_splitting_coefficient_α_eV_Å": 0}, "structure": {"cell": {"a": 4.147, "b": 14.167, "c": 10.707}, "sites": [["Cu", "4c", 0, 0.4711, 0.25], ["Sc", "4a", 0, 0, 0], ["Sn", "4c", 0, 0.766, 0.25], ["Te", "4c", 0, 0.084, 0.25], ["Te", "8f", 0, 0.3589, 0.0581]], "relaxed_in": "r²SCAN+rVV10", "starting_structure": "a calculated one from the Open Quantum Materials Database"}, "ground_state": {"method": "r²SCAN+rVV10", "program": "dft", "energy_above_hull_meV_per_atom": 46, "magnetic_order": "none"}, "notes_on_the_results": {"notes": ["In so narrow a gap the coupling may have inverted the bands, which this calculation doesn't check.", "Without the coupling, the valence edge at the zone-boundary point k = (0, 1, 0) has three levels within 735 meV. With it, the second pair of levels there lies 385 meV lower than the first, and the third 961 meV lower. The closest fit to one threefold level has a split-off energy of 521 meV. That doesn't count as a value, since levels so far apart may be unrelated, and fit by chance.", "Without the coupling, the conduction edge isn't a threefold level that lies clear of the other bands, so it gets no split-off energy."]}, "run_times": {"this_property": ["r²SCAN single point, 2 runs (12 atoms): 11 s (48 k-points) and 20 s (144 k-points) on 4 vCPUs (AMD EPYC).", "r²SCAN single point with band energies (12 atoms, 96 k-points, bands at 99 k-points): 14 s on 16 vCPUs (AMD EPYC).", "r²SCAN single point with band energies (12 atoms, 96 k-points, bands at 26 k-points): 23 s on 4 vCPUs (AMD EPYC).", "r²SCAN+SOC single point with band energies (12 atoms, 81 k-points, with a search for the band edges over many further k-points): 20 s on 16 vCPUs (AMD EPYC).", "Together these used 13 vCPU-minutes."]}}